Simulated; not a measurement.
{"formula": "Ca7CrN6", "space_group": "Pbcn", "property": "Bader charges", "method": {"name": "r²SCAN, with Bader's analysis of the density", "program": "our DFT code", "known_error": "In our tests on over 100 crystals, our DFT code's and VASP's mean charges of an element differed by 0.01 e in the median, and by about 0.3 e at most, in perchlorates, where our DFT code's match a calculation with all the electrons."}, "notes": ["Sites are numbered by element in the order of the structure's list, and are given only where an element's atoms differ by 0.05 e or more.", "A Bader charge is not an oxidation state: in a salt it's usually smaller, and in an alloy it also counts how the atoms share the space.", "Our own script averages the atoms' charges, and gives any maximum of the density on a bond between two like atoms of a non-metal or metalloid to those atoms.", "The remaining notes are on the crystal's structure and ground state.", "r²SCAN can choose the wrong magnetic order, or give one to a crystal that really has none."], "caution": "The crystal's structure or ground state is in some doubt; see the notes after the results.", "values": {"mean_charges_e": {"Ca": 1.39, "Cr": 1.56, "N": -1.88}, "charges_of_unlike_sites_e": {"N1": -1.8, "N2": -1.84, "N3": -2.01}, "mean_basin_volumes_Å3": {"Ca": 13.3, "Cr": 8.5, "N": 19.4}}, "structure": {"cell": {"a": 10.84, "b": 6.178, "c": 13.008}, "sites": [["Ca", "4c", 0, 0.0581, 0.25], ["Ca", "8d", 0.0377, 0.2316, 0.523], ["Ca", "8d", 0.2051, 0.3917, 0.1179], ["Ca", "8d", 0.2303, 0.3524, 0.8734], ["Cr", "4c", 0, 0.5661, 0.25], ["N", "8d", 0.0488, 0.3933, 0.3574], ["N", "8d", 0.1296, 0.2571, 0.7075], ["N", "8d", 0.1661, 0.0919, 0.9952]], "relaxed_in": "r²SCAN", "starting_structure": "a calculated one from the Materials Project"}, "ground_state": {"method": "r²SCAN", "program": "our DFT code", "energy_above_hull_meV_per_atom": 36, "magnetic_order": "antiferromagnetic"}, "notes_on_the_results": {"notes": ["The remaining notes are on the crystal's structure and ground state.", "Without a U, the gap in r²SCAN of a compound with moments on an open d shell can be several times too narrow."]}, "run_times": {"this_property": ["Our DFT code, r²SCAN single point with Bader charges (112 atoms, 36 k-points, spin-polarised): 11 min on 16 vCPUs (Intel Xeon)."]}}